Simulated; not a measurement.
{"step": "SiHOC(CH3)(CHC(CH3)(O))* → SiOC(CH3)(CHC(CH3)(O))* + H*", "face": "Mo(110)", "about": "Part of a network of reactions for the thermal atomic layer deposition of Mo on itself. The slab was cut from the crystal at rev-vdW-DF2's lattice (a = 3.149 Å), and is 6.7 Å thick, with its lowest 50% of atoms held. In rev-vdW-DF2's tests of this slab with Cl, CO and an adatom, a finer k-mesh than the energies' moved an energy of adsorption by up to 0.03 eV (1.5%), a wider cell (where the site was the same) by 0.02 eV (0.8%), and more held layers by 0.02 eV (0.9%), where the percentages are of those energies' mean size. ", "method": "Plane-wave PAW DFT in our DFT code. rev-vdW-DF2 made the structures and vibrations, from starts that learned potentials proposed, and r²SCAN+rVV10, optB88-vdW and RPBE are single points on those structures. optB88-vdW is close kin to rev-vdW-DF2, so their agreement shows little, and RPBE has no dispersion, so it binds large fragments too weakly. A star marks what is adsorbed. Each fragment is alone in its cell on a clean face, where a film that grows is crowded and rough. Energies are electronic, with no zero-point energy unless they say so. The slab is Mo64, with its lowest 32 atoms held, in a cell of 1.12 nm² by 25 Å, with a dipole correction. Its k-mesh is 2×2 shifted for structures and 3×3 for energies, which are extrapolated from a Gaussian smearing of 0.2 eV. Each energy had a search for lower electronic states. rev-vdW-DF2's also tested for a magnet, and the other methods have spin only where it found one. Wavenumbers are with the slab held still, so by the reduced mass the stretch of a bond to one of its atoms is too low, by up to about half where that atom is much the lighter. Reactants and products are each at their lowest found, and apart, from runs that aren't among those timed here. Atoms count as bonded within 1.22 times the sum of their covalent radii plus 0.1 Å, and hollows of different stacking aren't told apart.", "search": "The learned potential PET-MAD began 18 scans and 40 guesses with the bonds half made, and refined the lowest, which it also tried at 24 other places. Another learned potential climbed from 32 copies of the lowest tops. DFT tried 4 of the lowest paths, and a lower one may exist. Moves between sites and conformers are taken to be faster than the step. One calculator jumped between all these structures, which is the likely cause of any warning on its trajectory's energy.", "known_errors": ["Against 15 barriers of small molecules on Ru, Rh, Ir and NiAl, derived from measurements (three are those of functionals that match molecular beams, one of them RPBE), the mean absolute error was 0.41 eV (46% of the mean size) in rev-vdW-DF2, 0.50 (55%) in r²SCAN+rVV10, 0.35 (39%) in optB88-vdW and 0.16 (18%) in RPBE. On average rev-vdW-DF2 put the 7 from the gas 0.56 eV (77%) too low, the 5 splittings on the surface 0.29 eV (31%) too low and the 3 recombinations 0.28 eV (22%) too high. In rev-vdW-DF2, 29 differences between them of over 0.2 eV (0.87 on average) were 58% off, and 86% had the right sign. So rev-vdW-DF2 missed our pass mark (0.2 eV and 25%, with differences under 50% off and 85% right in sign). RPBE met it. Trends between faces are barely tested. No measured case had a halogen, a precursor or a large ligand, or was on Mo or a silicide.", "A random 162 steps were searched again on PET-MAD alone, about three times as hard and from another seed. In rev-vdW-DF2 its top was over 0.1 eV lower (about 14% of a typical barrier) in 24, and that much higher in 11. Only 10 of the lower ones were converged saddles that lead to the products, and those were at most 0.5 eV lower.", "As a test of the program alone, VASP made r²SCAN+rVV10 single points on the same structures for 1099 steps of smaller fragments without spin. Its barriers differed from our DFT code's by a mean 0.004 eV (0.6% of their mean size), and by at most 0.03."], "outcome": "The top is a saddle that was converged on DFT's forces, with a negative curvature along its mode. DFT relaxations from its two sides gave the structures before and after it. Those could stop at 0.05 eV/Å, so either may be a shelf and no true minimum.", "top_above_the_reactants_eV": {"rev-vdW-DF2": 0.33, "r²SCAN+rVV10": 0.4, "optB88-vdW": 0.39, "RPBE": 0.38, "range": "0.07 eV, 19% of their mean size (0.07 eV without RPBE)"}, "reaction_energy_eV": {"rev-vdW-DF2": -0.14, "r²SCAN+rVV10": -0.17, "optB88-vdW": -0.05, "RPBE": 0.01, "range": "0.18 eV, of values near zero (0.12 eV without RPBE)", "signs": "too near zero to tell"}, "rates": {"about": "By transition-state theory, at kT/h over the highest in free energy of the top and the two sides, with no tunnelling, diffusion or count of equivalent paths. Where two fragments meet, a constant is per site, and is to be multiplied by both coverages. The adsorbate's atoms vibrate harmonically on a rigid slab, with imaginary modes and those under 50 cm⁻¹ raised to that, which understates the entropy of what is loosely bound.", "°C": [200, 300, 400], "forward": {"rev-vdW-DF2_zero_point_change_to_the_top_eV": -0.06, "rev-vdW-DF2_prefactor_over_the_top_at_300_°C_per_s": "5.4e+12", "log10_rate_constant_per_s": {"rev-vdW-DF2": [9.9, 10.4, 10.8], "r²SCAN+rVV10": [9.2, 9.8, 10.3], "optB88-vdW": [9.3, 9.9, 10.4], "RPBE": [9.4, 10.0, 10.4], "range": [0.7, 0.6, 0.5], "range_without_RPBE": [0.7, 0.6, 0.5]}}, "backward": {"rev-vdW-DF2_zero_point_change_to_the_top_eV": 0.01, "rev-vdW-DF2_prefactor_over_the_top_at_300_°C_per_s": "4.9e+12", "log10_rate_constant_per_s": {"rev-vdW-DF2": [7.5, 8.5, 9.1], "r²SCAN+rVV10": [6.6, 7.7, 8.4], "optB88-vdW": [7.9, 8.8, 9.4], "RPBE": [8.6, 9.4, 9.9], "range": [2.0, 1.7, 1.5], "range_without_RPBE": [1.3, 1.1, 1.0]}}}, "in_rev-vdW-DF2": {"apart": {"SiHOC(CH3)(CHC(CH3)(O))*": "C to 1 Mo (×2); O to 2 Mo (×2); C to 2 Mo; Si to 4 Mo", "SiOC(CH3)(CHC(CH3)(O))*": "C to 2 Mo (×3); O to 3 Mo; O to 2 Mo; Si to 3 Mo", "H*": "H to 3 Mo"}, "along_the_path": {"before": {"eV_against_the_top_on_the_structures_mesh": -0.05, "parting_Si15–H16_Å": 1.65, "bonded": "C to 1 Mo (×2); O to 3 Mo; C to 2 Mo; O to 1 Mo; Si to 3 Mo; H to 1 Mo"}, "top": {"eV_against_the_top_on_the_structures_mesh": 0.0, "parting_Si15–H16_Å": 1.88, "bonded": "C to 1 Mo (×2); O to 3 Mo; C to 2 Mo; O to 1 Mo; Si to 3 Mo; H to 1 Mo"}, "after": {"eV_against_the_top_on_the_structures_mesh": -0.48, "parting_Si15–H16_Å": 3.39, "bonded": "C to 1 Mo (×2); O to 3 Mo; C to 2 Mo; O to 1 Mo; Si to 3 Mo; H to 3 Mo"}}, "at_the_top": {"bonds_to_the_slab_Å": {"C5–Mo(s)": [2.19], "O6–Mo(s)": [2.15, 2.17, 2.33], "C7–Mo(s)": [2.33], "C9–Mo(s)": [2.46, 2.63], "O14–Mo(s)": [2.16], "Si15–Mo(s)": [2.51, 2.57, 2.64], "H16–Mo(s)": [1.83]}, "own_bonds_Å": {"C1–C5": 1.5, "C5–O6": 1.44, "C5–C7": 1.49, "C7–C9": 1.45, "C9–C10": 1.51, "C9–O14": 1.41, "O14–Si15": 1.87, "Si15–H16": 1.88}, "bader_charge_e": -1.75, "bader_charges_e": {"C1": 0.03, "C5": 0.23, "O6": -1.09, "C7": -0.2, "C9": 0.28, "C10": 0.02, "O14": -1.24, "Si15": 0.5}, "work_function_eV": {"clean": 4.84, "with_it": 4.23}, "d_band_centre_of_the_bonded_atoms_when_clean_eV": -0.21, "largest_move_of_a_slab_atom_Å": 0.14, "wavenumbers_cm-1": "493i 93 124 138 145 201 210 212 241 247 255 267 305 321 349 401 438 458 508 510 567 666 710 758 809 909 964 995 1000 1087 1088 1160 1193 1331 1340 1351 1395 1414 1424 1433 1514 2878 2897 2921 2949 2980 3025 3026", "structure_Å": "C1 0.00 0.00 3.30; H2 0.34 -0.60 4.16; H3 0.76 0.77 3.08; H4 -0.94 0.51 3.57; C5 -0.22 -0.88 2.10; O6 1.01 -1.29 1.47; C7 -1.19 -2.01 2.18; H8 -0.89 -2.88 2.79; C9 -2.60 -1.68 2.22; C10 -3.56 -2.46 3.08; H11 -3.27 -3.52 3.12; H12 -4.60 -2.39 2.71; H13 -3.56 -2.04 4.10; O14 -2.84 -0.30 2.18; Si15 -4.43 0.67 1.95; H16 -3.07 1.95 1.71; Mo(s) -0.19 -0.22 0.02; Mo(s) 0.80 -2.91 0.06; Mo(s) 2.56 -0.29 0.05; Mo(s) -1.95 -2.78 0.12; Mo(s) -2.90 -0.28 0.02; Mo(s) -5.70 -0.30 0.01; Mo(s) -3.81 2.33 0.08"}}, "run_times": ["a search for a fragment's poses with the learned potential PET-MAD (80 atoms): 444 s on 16 vCPUs (Intel Xeon).", "a search for a step's saddles with the learned potential PET-MAD (80 atoms): 698 s on 16 vCPUs (AMD EPYC).", "rev-vdW-DF2 search for a saddle and its ends in our DFT code, with the learned potential PET-MAD choosing the steps (80 atoms): 1,635 s on 16 vCPUs (Intel Xeon).", "rev-vdW-DF2 relaxation of a slab in our DFT code (64 atoms): 29 s on 16 vCPUs (AMD EPYC).", "rev-vdW-DF2 single point on a slab in our DFT code, with a search for lower electronic states, 3 runs (64 to 80 atoms): 20 to 312 s each on 16 vCPUs (AMD EPYC).", "r²SCAN+rVV10 single point on a slab in our DFT code, with a search for lower electronic states, 2 runs (64 to 80 atoms): 166 to 181 s each on 16 vCPUs (AMD EPYC).", "optB88-vdW single point on a slab in our DFT code, with a search for lower electronic states, 2 runs (64 to 80 atoms): 41 to 56 s each on 16 vCPUs (AMD EPYC).", "RPBE single point on a slab in our DFT code, with a search for lower electronic states, 2 runs (64 to 80 atoms): 45 to 49 s each on 16 vCPUs (AMD EPYC).", "searches for saddles and their ends with a learned potential, and not DFT (80 atoms): 16 s on one shared H100.", "rev-vdW-DF2 force constants of an adsorbate by finite differences in our DFT code, 3 runs (80 atoms): 574 to 782 s each on 16 vCPUs (AMD EPYC)."]}